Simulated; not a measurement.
{"formula": "LaPaV2O8", "space_group": "I-4", "property": "band gap", "method": {"name": "HSE06, without phonons or spin–orbit coupling, but for the values that name the coupling", "program": "dft", "known_error": "In our tests on seven magnetic oxides of Ti or V, HSE06's gap was 0.9 to 2.2 eV wider than the measured one."}, "notes": ["The least direct gap is taken within one spin.", "HSE06's band edges were sought on its k-mesh, at points where the ground state's bands lie at or near their edges, and where its own levels pointed to a narrower gap. So a place that symmetry doesn't fix is usually taken from those bands, and is only rough.", "HSE06 can hold up moments and open a false gap in a compound that is really a metal, as many with one d electron or a mixed valence are.", "That is with the moments along c, and is only an estimate, since a magnet's band edges may be other states in the two methods.", "Coordinates of k are in the reciprocal axes of the conventional cell.", "The remaining notes are on the crystal's structure and ground state.", "Few compounds of Pa have been made, so a missing competing phase is likelier than usual.", "r²SCAN can choose the wrong magnetic order, or give one to a crystal that really has none."], "structure": {"cell": {"a": 5.163, "c": 11.561}, "sites": [["La", "2a", 0, 0, 0], ["Pa", "2c", 0, 0.5, 0.25], ["V", "2b", 0, 0, 0.5], ["V", "2d", 0, 0.5, 0.75], ["O", "8g", 0.15, 0.2367, 0.419], ["O", "8g", 0.1783, 0.777, 0.8215]], "relaxed_in": "r²SCAN", "starting_structure": "a calculated one from the Alexandria database"}, "values": {"band_gap_eV": 1.53, "gap_type": "indirect", "valence_top_at": "zone-boundary point k = (0.5, 0.5, 0)", "conduction_bottom_at": "near k = (0, 0, 0.5)", "least_direct_gap_eV": 1.58, "least_direct_gap_at": "zone-boundary point k = (0.5, 0.5, 0)", "band_gap_with_spin_orbit_eV": 1.53}, "ground_state": {"method": "r²SCAN", "program": "dft", "energy_above_hull_meV_per_atom": 96, "band_gap_eV": 0.11, "band_gap_with_spin_orbit_eV": 0.11, "magnetic_order": "ferromagnetic"}, "notes_on_the_results": {"notes": ["Both edges belong to the majority spin.", "Spin–orbit coupling doesn't change the gap in r²SCAN on this structure, and so is taken not to change HSE06's.", "The coupling changes the ground state's gap by at most a third, and on average narrows its direct gaps by under a third of the least one, so the bands are taken not to be inverted by it."]}, "run_times": {"this_property": ["HSE06 single point with band energies (12 atoms, 4×4×4 k-mesh, bands at 3 k-points, spin-polarised): 2.6 min on 16 vCPUs (Intel Xeon)."]}}